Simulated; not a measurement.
{"formula": "Cr5O2(PO4)2", "space_group": "P-1", "property": "band gap and magnetic moments under pressure", "method": {"name": "r²SCAN+U (U = 1 eV on Cr), from cells of slightly less and more volume with the shape and atoms relaxed, at 0 K", "program": "dft", "known_error": "In our tests of r²SCAN on nine mostly stiff crystals without moments, the gap's dE/d ln V was on average 1.0 eV from the measured one and its dE/dP 7 meV per GPa, though a soft crystal's error per GPa can be many times that, and those tests say nothing of a magnet's slopes."}, "notes": ["The remaining notes are on the crystal's structure and ground state.", "In our tests on oxides, the gap in r²SCAN with a U missed measured ones by 0.5 eV on average, and was about as often too wide as too narrow.", "r²SCAN+U can choose the wrong magnetic order, or give one to a crystal that really has none."], "values": {"gap_slope_with_pressure_meV_per_GPa": -121, "gap_slope_with_log_volume_eV": 5.23, "least_direct_gap_slope_with_log_volume_eV": 5.23, "log_moment_slope_with_log_volume": 0.17, "hydrostatic_bulk_modulus_GPa": 43.1}, "structure": {"cell": {"a": 5.259, "b": 5.38, "c": 7.866, "alpha": 96.45, "beta": 90.85, "gamma": 109.64}, "sites": [["Cr", "1a", 0, 0, 0], ["Cr", "2i", 0.1158, 0.2546, 0.6316], ["Cr", "2i", 0.2885, 0.6343, 0.0418], ["P", "2i", 0.4468, 0.158, 0.2896], ["O", "2i", 0.0515, 0.3246, 0.8783], ["O", "2i", 0.1872, 0.1048, 0.3909], ["O", "2i", 0.3173, 0.6323, 0.6106], ["O", "2i", 0.3737, 0.2531, 0.1168], ["O", "2i", 0.4926, 0.0991, 0.7625]], "relaxed_in": "r²SCAN+U (U = 1 eV on Cr)", "starting_structure": "a calculated one from the Open Quantum Materials Database"}, "ground_state": {"method": "r²SCAN+U", "program": "dft", "energy_above_hull_meV_per_atom": 103, "band_gap_eV": 2.18, "magnetic_order": "antiferromagnetic"}, "notes_on_the_results": {"notes": ["With 2% less and more volume (steps of 0.02 in ln V), and the shape and atoms relaxed, in the same magnetic order, the pressure changes by +0.95 and −0.77 GPa, which is a bulk modulus of 43.1 GPa. Each 1% of volume changes a by 0.46%, b by 0.40% and c by 0.33%, and the angles too.", "The r²SCAN+U gap changes by −109 meV when squeezed and by +100 meV when stretched, so dE/d ln V is 5.23 eV and dE/dP is −121.4 meV per GPa.", "The least direct gap changes by −109 meV when squeezed and by +100 meV when stretched, so its dE/d ln V is 5.23 eV and its dE/dP is −121.5 meV per GPa.", "The integral of the spin density's size, which is 1.16 μB per atom, changes by −0.35% when squeezed and by +0.32% when stretched, so d ln m/d ln V is 0.17."]}, "run_times": {"this_property": ["r²SCAN+U relaxation in a fixed cell, 9 runs (34 atoms, 112 k-points, spin-polarised): from 93 s (2 steps) to 3.9 min (6 steps) on 16 vCPUs (Intel Xeon), summing to 24 min.", "r²SCAN+U single point with band energies, 3 runs (34 atoms, 112 k-points, bands at 79 k-points, spin-polarised): 95 s to 1.7 min each on 16 vCPUs (Intel Xeon), summing to 4.9 min.", "Together these used 7.8 vCPU-hours."]}}